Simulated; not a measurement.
{"formula": "CuSbAsO6", "space_group": "C2/c", "property": "electronic permittivity and Born charges", "method": {"name": "HSE06 perturbation theory, with the ions held, on the structure from r²SCAN, in its magnetic order and averaged over that order's domains", "program": "dft", "known_error": "In our tests of HSE06 on 15 magnetic insulators, beside four in which it gave no value or didn't finish, the electronic permittivity was typically 6% from the measured one, and no crystal's mean error was much over 10%, except in two compounds of Eu, whose values were 20 and 51% too high."}, "notes": ["The indices and the reflectance, at normal incidence, hold well below the gap and above the vibrations, and the polarisability is by Clausius and Mossotti's relation. A single permittivity is a mean over directions, and the single index and the reflectance follow from the mean electronic permittivity. The principal indices are listed lowest first, and the birefringence is their spread.", "Tensors have x along a and y in the plane of a and b, and a Born tensor is that of the atom at its site's listed position, with a row for each direction of the field. An element's sites are numbered in the structure's order.", "The structure's stability wasn't tested in HSE06.", "The values leave out spin–orbit coupling.", "The remaining notes are on the crystal's structure and ground state.", "r²SCAN can choose the wrong magnetic order, or give one to a crystal that really has none."], "caution": "Some of these results are doubtful; see the notes after them.", "values": {"electronic_permittivity": 3.96, "refractive_index": 1.99, "principal_refractive_indices": [1.898, 2.019, 2.047], "birefringence": 0.149, "reflectance_below_the_gap": 0.11, "electronic_polarisability_Å3_per_formula_unit": 11.6, "electronic_permittivity_tensor": [[4.19, 0, 0.05], [0, 4.08, 0], [0.05, 0, 3.61]], "born_charges_e": [{"site": "Cu", "mean": 2.49, "tensor": [[2.49, -0.29, 0.1], [-0.34, 2.21, 0.06], [0.12, 0.21, 2.75]]}, {"site": "Sb", "mean": 4.6, "tensor": [[4.87, 0, 0.1], [0, 5.42, 0], [0.33, 0, 3.5]]}, {"site": "As", "mean": 4.53, "tensor": [[5.3, 0, 0.02], [0, 4.81, 0], [-0.4, 0, 3.47]]}, {"site": "O1", "mean": -1.96, "tensor": [[-1.86, -0.05, -0.58], [0.01, -2.38, 0.01], [-0.62, 0, -1.64]]}, {"site": "O2", "mean": -1.88, "tensor": [[-2.18, 0.4, 0.03], [0.35, -1.99, 0.37], [0.12, 0.36, -1.45]]}, {"site": "O3", "mean": -1.97, "tensor": [[-2.29, 0.14, 0.44], [0.13, -1.85, 0.42], [0.47, 0.55, -1.77]]}]}, "structure": {"cell": {"a": 4.913, "b": 8.832, "c": 9.001, "beta": 90.98}, "sites": [["Cu", "4a", 0, 0, 0], ["Sb", "4e", 0, 0.3048, 0.25], ["As", "4e", 0, 0.6349, 0.25], ["O", "8f", 0.1507, 0.482, 0.3631], ["O", "8f", 0.1675, 0.2213, 0.862], ["O", "8f", 0.1917, 0.1447, 0.37]], "relaxed_in": "r²SCAN", "starting_structure": "a calculated one from the Alexandria database"}, "ground_state": {"method": "r²SCAN", "program": "dft", "energy_above_hull_meV_per_atom": 62, "magnetic_order": "antiferromagnetic"}, "notes_on_the_results": {"notes": ["Where the gap without exact exchange is narrow or closed, as it is here, HSE06's electronic permittivity can be far off.", "The remaining notes are on the crystal's structure and ground state.", "The crystal's relaxation began in space group P-31c with 18 atoms in the primitive cell, and didn't keep that symmetry.", "Against the structure on which the magnetic orders were first compared, the lowest one's relaxation strains the crystal by up to 2.1% and shifts atoms by up to 0.33 Å.", "Without a U, the gap in r²SCAN of a compound with moments on an open d shell can be several times too narrow."]}, "run_times": {"this_property": ["HSE06 single point (18 atoms, 48 k-points, spin-polarised): 2.4 min on 16 vCPUs (Intel Xeon).", "HSE06 DFPT permittivity and Born charges with their ground state (18 atoms, 48 k-points, further k-points of its own for the field's response, spin-polarised): 9.8 min on 32 vCPUs (Intel Xeon).", "Together these used 5.9 vCPU-hours."]}}